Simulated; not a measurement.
{"formula": "C5H16CdCl2O9P2", "space_group": "P-1", "property": "electric field gradients and quadrupole couplings", "method": {"name": "r²SCAN+rVV10", "program": "dft", "known_error": "In our tests on 74 crystals, 83 quadrupole couplings of various elements lay typically 10% from the measured ones, and within 25% four times in five, though small ones can be far off."}, "notes": ["The gradients are for atoms at rest. Vzz is the tensor's principal value of largest size. A coupling is the size of eQVzz/h, for the isotope's tabulated quadrupole moment Q (Stone, IAEA, INDC(NDS)-0833, 2021). A site's number counts its element's sites in the structure's order.", "Our tests had no ²H. Where water or a CH₃, NH₃ or NH₄ group turns, a measured coupling is an average, and can be far smaller.", "The remaining notes are on the crystal's structure and ground state.", "The gap in r²SCAN+rVV10 is typically 20 to 30% too narrow, by our tests."], "caution": "Some of these results are doubtful; see the notes after them.", "values": {"sites": {"Cd1": {"Vzz_1e21_V_per_m2": 4.82, "asymmetry": 0.94}, "Cd2": {"Vzz_1e21_V_per_m2": 4.31, "asymmetry": 0.48}, "H1": {"Vzz_1e21_V_per_m2": 3.12, "asymmetry": 0.11, "isotope": "2H", "quadrupole_coupling_size_MHz": 0.215, "highest_NQR_line_MHz": 0.168}, "H2": {"Vzz_1e21_V_per_m2": 2.67, "asymmetry": 0.09, "isotope": "2H", "quadrupole_coupling_size_MHz": 0.185, "highest_NQR_line_MHz": 0.143}, "H3": {"Vzz_1e21_V_per_m2": 2.81, "asymmetry": 0.03, "isotope": "2H", "quadrupole_coupling_size_MHz": 0.194, "highest_NQR_line_MHz": 0.147}, "H4": {"Vzz_1e21_V_per_m2": 3.63, "asymmetry": 0.1, "isotope": "2H", "quadrupole_coupling_size_MHz": 0.251, "highest_NQR_line_MHz": 0.195}, "H5": {"Vzz_1e21_V_per_m2": 2.79, "asymmetry": 0.03, "isotope": "2H", "quadrupole_coupling_size_MHz": 0.192, "highest_NQR_line_MHz": 0.146}, "H6": {"Vzz_1e21_V_per_m2": 2.72, "asymmetry": 0.08, "isotope": "2H", "quadrupole_coupling_size_MHz": 0.188, "highest_NQR_line_MHz": 0.145}, "H7": {"Vzz_1e21_V_per_m2": 3.32, "asymmetry": 0.11, "isotope": "2H", "quadrupole_coupling_size_MHz": 0.229, "highest_NQR_line_MHz": 0.178}, "H8": {"Vzz_1e21_V_per_m2": 3.41, "asymmetry": 0.12, "isotope": "2H", "quadrupole_coupling_size_MHz": 0.236, "highest_NQR_line_MHz": 0.184}, "H9": {"Vzz_1e21_V_per_m2": 3.76, "asymmetry": 0.1, "isotope": "2H", "quadrupole_coupling_size_MHz": 0.26, "highest_NQR_line_MHz": 0.201}, "H10": {"Vzz_1e21_V_per_m2": 3.55, "asymmetry": 0.12, "isotope": "2H", "quadrupole_coupling_size_MHz": 0.245, "highest_NQR_line_MHz": 0.191}, "H11": {"Vzz_1e21_V_per_m2": 2.81, "asymmetry": 0.03, "isotope": "2H", "quadrupole_coupling_size_MHz": 0.194, "highest_NQR_line_MHz": 0.147}, "H12": {"Vzz_1e21_V_per_m2": 2.81, "asymmetry": 0.04, "isotope": "2H", "quadrupole_coupling_size_MHz": 0.194, "highest_NQR_line_MHz": 0.147}, "H13": {"Vzz_1e21_V_per_m2": 2.69, "asymmetry": 0.09, "isotope": "2H", "quadrupole_coupling_size_MHz": 0.186, "highest_NQR_line_MHz": 0.144}, "H14": {"Vzz_1e21_V_per_m2": 2.83, "asymmetry": 0.03, "isotope": "2H", "quadrupole_coupling_size_MHz": 0.196, "highest_NQR_line_MHz": 0.148}, "H15": {"Vzz_1e21_V_per_m2": 2.8, "asymmetry": 0.03, "isotope": "2H", "quadrupole_coupling_size_MHz": 0.194, "highest_NQR_line_MHz": 0.147}, "H16": {"Vzz_1e21_V_per_m2": 2.73, "asymmetry": 0.09, "isotope": "2H", "quadrupole_coupling_size_MHz": 0.189, "highest_NQR_line_MHz": 0.146}, "C1": {"Vzz_1e21_V_per_m2": 5.23, "asymmetry": 0.06}, "C2": {"Vzz_1e21_V_per_m2": 0.75, "asymmetry": 0.39}, "C3": {"Vzz_1e21_V_per_m2": -4.66, "asymmetry": 0.64}, "C4": {"Vzz_1e21_V_per_m2": 0.78, "asymmetry": 0.56}, "C5": {"Vzz_1e21_V_per_m2": 5.83, "asymmetry": 0.12}, "P1": {"Vzz_1e21_V_per_m2": -3.56, "asymmetry": 0.8}, "P2": {"Vzz_1e21_V_per_m2": -4.68, "asymmetry": 0.71}, "O1": {"Vzz_1e21_V_per_m2": 7.62, "asymmetry": 0.12, "isotope": "17O", "quadrupole_coupling_size_MHz": 4.72, "highest_NQR_line_MHz": 1.41}, "O2": {"Vzz_1e21_V_per_m2": -11.4, "asymmetry": 0.85, "isotope": "17O", "quadrupole_coupling_size_MHz": 7.05, "highest_NQR_line_MHz": 1.91}, "O3": {"Vzz_1e21_V_per_m2": -12.7, "asymmetry": 0.81, "isotope": "17O", "quadrupole_coupling_size_MHz": 7.85, "highest_NQR_line_MHz": 2.14}, "O4": {"Vzz_1e21_V_per_m2": 15.6, "asymmetry": 0.5, "isotope": "17O", "quadrupole_coupling_size_MHz": 9.64, "highest_NQR_line_MHz": 2.77}, "O5": {"Vzz_1e21_V_per_m2": -13.2, "asymmetry": 0.78, "isotope": "17O", "quadrupole_coupling_size_MHz": 8.2, "highest_NQR_line_MHz": 2.25}, "O6": {"Vzz_1e21_V_per_m2": 8.89, "asymmetry": 0.07, "isotope": "17O", "quadrupole_coupling_size_MHz": 5.5, "highest_NQR_line_MHz": 1.65}, "O7": {"Vzz_1e21_V_per_m2": 8.27, "asymmetry": 0.37, "isotope": "17O", "quadrupole_coupling_size_MHz": 5.12, "highest_NQR_line_MHz": 1.5}, "O8": {"Vzz_1e21_V_per_m2": 14.8, "asymmetry": 0.65, "isotope": "17O", "quadrupole_coupling_size_MHz": 9.14, "highest_NQR_line_MHz": 2.56}, "O9": {"Vzz_1e21_V_per_m2": 7.85, "asymmetry": 0.4, "isotope": "17O", "quadrupole_coupling_size_MHz": 4.86, "highest_NQR_line_MHz": 1.42}, "Cl1": {"Vzz_1e21_V_per_m2": 38.0, "asymmetry": 0.01, "Vzz_axis": "towards a neighbouring C", "isotope": "35Cl", "quadrupole_coupling_size_MHz": 75.0, "highest_NQR_line_MHz": 37.5}, "Cl2": {"Vzz_1e21_V_per_m2": 38.8, "asymmetry": 0.03, "Vzz_axis": "towards a neighbouring C", "isotope": "35Cl", "quadrupole_coupling_size_MHz": 76.6, "highest_NQR_line_MHz": 38.3}}}, "structure": {"cell": {"a": 7.393, "b": 8.484, "c": 11.646, "alpha": 98.88, "beta": 98.37, "gamma": 90.35}, "sites": [["Cd", "1a", 0, 0, 0], ["Cd", "1e", 0.5, 0.5, 0], ["H", "2i", -0.0156, 0.3198, 0.0475], ["H", "2i", 0.0393, 0.3865, 0.6384], ["H", "2i", 0.0252, 0.8164, 0.5468], ["H", "2i", 0.0255, 0.8075, 0.7939], ["H", "2i", 0.0953, 0.8897, 0.4248], ["H", "2i", 0.1222, 0.5432, 0.4696], ["H", "2i", 0.1524, 0.6932, 0.0701], ["H", "2i", 0.1551, 0.3313, 0.9084], ["H", "2i", 0.1734, 0.4714, 0.8414], ["H", "2i", 0.1951, 0.9226, 0.8086], ["H", "2i", 0.2588, 0.818, 0.5308], ["H", "2i", 0.2593, 0.1303, 0.666], ["H", "2i", 0.3475, 0.926, 0.2254], ["H", "2i", 0.4319, 0.0374, 0.5895], ["H", "2i", 0.4549, 0.2419, 0.6504], ["H", "2i", 0.4863, 0.1749, 0.852], ["C", "2i", 0.0968, 0.6346, 0.4133], ["C", "2i", 0.1204, 0.8001, 0.4829], ["C", "2i", 0.3968, 0.3376, 0.2684], ["C", "2i", 0.4063, 0.1256, 0.6636], ["C", "2i", 0.4937, 0.9133, 0.223], ["P", "2i", 0.227, 0.4854, 0.224], ["P", "2i", 0.4484, 0.1912, 0.1404], ["O", "2i", 0.0418, 0.4028, 0.1916], ["O", "2i", 0.0406, 0.7388, 0.0336], ["O", "2i", 0.0644, 0.9199, 0.8138], ["O", "2i", 0.2318, 0.6201, 0.334], ["O", "2i", 0.244, 0.3868, 0.8727], ["O", "2i", 0.2716, 0.1187, 0.0759], ["O", "2i", 0.3034, 0.5612, 0.1321], ["O", "2i", 0.4305, 0.9346, 0.7977], ["O", "2i", 0.4291, 0.7237, 0.9233], ["Cl", "2i", 0.3085, 0.2345, 0.3729], ["Cl", "2i", 0.394, 0.5599, 0.6625]], "relaxed_in": "r²SCAN+rVV10", "starting_structure": "a measured one from the Crystallography Open Database"}, "ground_state": {"method": "r²SCAN+rVV10", "program": "dft", "energy_above_hull_meV_per_atom": 158, "magnetic_order": "none"}, "notes_on_the_results": {"notes": ["By Löwdin's projections, Cl1's p orbital along the axis of Vzz holds 1.25 electrons, and the two across it 1.94 each on average; Cl2's p orbital along the axis of Vzz holds 1.24 electrons, and the two across it 1.94 each on average. These counts move charge from anions to cations, so they compare only between sites with like neighbours, and to about 0.03 electron. In our tests such counts followed large changes of a gradient, but not always those of about 10%.", "Where the asymmetry is near 1, Vzz's sign and axis say little."]}, "run_times": {"this_property": ["r²SCAN+rVV10 single point with electric field gradients (70 atoms, 60 k-points): 31 s on 16 vCPUs (AMD EPYC).", "r²SCAN+rVV10 single point (70 atoms, 60 k-points): 60 s on 16 vCPUs (AMD EPYC).", "Together these used 24 vCPU-minutes."]}}